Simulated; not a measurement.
{"formula": "InSe", "space_group": "C2/m", "property": "effective masses", "method": {"name": "r²SCAN+rVV10 without spin–orbit coupling or phonons, as the bare bands' conductivity masses, averaged over each edge's carriers at 300 K", "program": "The DFT code and BoltzTraP2 26.3.1", "known_error": "In our tests against HSE06 with spin–orbit coupling, r²SCAN's mean masses were 8% off for the electrons of 12 semiconductors and 13% off for the holes of nine, which were mostly too light."}, "notes": ["The layers lie in the ab plane.", "A carrier's mass is the harmonic mean over directions.", "The distance to the next band is the least at one k-point, among the states within 0.1 eV of the edge.", "Spin–orbit coupling on its heavy atoms can change the masses markedly.", "Coordinates of k are in the reciprocal axes of the conventional cell.", "The remaining notes are on the crystal's structure and ground state.", "A crystal with this formula and space group has been made, but this one began from another, predicted structure, and needn't have the same arrangement of atoms.", "The gap in r²SCAN+rVV10 is typically 20 to 30% too narrow, by our tests."], "caution": "The crystal's structure or ground state is in some doubt; see the notes after the results.", "structure": {"cell": {"a": 11.366, "b": 4.035, "c": 6.113, "beta": 121.91}, "sites": [["In", "4i", 0.1393, 0, 0.0792], ["Se", "4i", 0.1883, 0, 0.6856]], "relaxed_in": "r²SCAN+rVV10", "starting_structure": "a calculated one from the Alexandria database"}, "values": {"electron_mass_mₑ": 0.24, "electron_masses_by_direction_mₑ": {"at 3° from the normal to the bc plane": 0.16, "along b": 0.21, "at 3° from c": 0.68}, "electron_mass_within_layers_mₑ": 0.2, "electron_density_of_states_mass_mₑ": 0.45, "effective_density_of_conduction_states_at_300_K_per_cm3": 7.6e+18, "conduction_bottom_at": "near k = (0.67, 0, −0.08)", "distance_to_the_next_conduction_band_eV": 1.54, "hole_mass_mₑ": 0.43, "hole_masses_by_direction_mₑ": {"at 16° from the normal to the bc plane": 0.16, "along b": 2.8, "at 16° from c": 3.1}, "hole_mass_within_layers_mₑ": 0.32, "hole_density_of_states_mass_mₑ": 1.8, "effective_density_of_valence_states_at_300_K_per_cm3": 6.2e+19, "valence_top_at": "near k = (0.83, 0, −0.19)", "distance_to_the_next_valence_band_eV": 0.39}, "measured": ["Measured on InSe (phase not stated): electron mass 0.143 m_e.", "Measured on InSe (R3m): electron mass 0.141 m_e (in the basal plane).", "Measured on InSe (gamma polytype, rhombohedral, R3m): electron mass 0.138 m_e (in the basal plane, cyclotron mass measurement).", "Measured on InSe (layered, R3m): electron mass 0.124 m_e (single crystal, in the basal plane, 4 K, oscillatory magnetoabsorption with nonparabolicity fit).", "Measured on InSe (gamma-rhombohedral, R3m): hole mass 0.17 m_e (along c, quoted measured value from earlier work).", "Measured on InSe (γ, R3m): hole mass 0.73 m_e (in the basal plane, photoluminescence).", "Measured on InSe (3-layer polytype, R3m): hole mass 0.73 m_e (in the basal plane, photoluminescence of acceptor levels)."], "ground_state": {"method": "r²SCAN+rVV10", "program": "dft", "energy_above_hull_meV_per_atom": 36, "magnetic_order": "none"}, "notes_on_the_results": {"notes": ["The remaining notes are on the crystal's structure and ground state.", "The crystal lies 36 meV per atom above another structure of this formula, one from the Materials Project in space group R3m."]}, "run_times": {"this_property": ["r²SCAN+rVV10 single point with band energies, 4 runs (4 atoms, 80 k-points): from 6 s (bands at 2 k-points) to 14 s (bands at 273 k-points) on 4 vCPUs (AMD EPYC), summing to 41 s.", "r²SCAN+rVV10 single point with band energies, 2 runs (4 atoms, 80 k-points, bands at 320 k-points): 7 to 10 s each on 16 vCPUs (AMD EPYC).", "BoltzTraP2, band interpolation and Boltzmann transport (4 atoms, 3 bands, 621 irreducible k-points): 9 s on 4 vCPUs (AMD EPYC).", "Together these used 7.9 vCPU-minutes."]}}